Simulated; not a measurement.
{"material": "amorphous Nb₅₈Si₄₂ oxide", "nominal_atomic_percent": {"Nb": 17.63, "O": 69.6, "Si": 12.77}, "how_its_cells_were_made": "The learned potential PET-MAD-S 1.6 cooled 6 melts of about 102 atoms (starting temperature 3700 to 4400 K) at 82 to 97 K/ps, with its pressure corrected to DFT's, to 45% of their starting temperature, and then to 300 K in a few ps. VASP, in r²SCAN+rVV10 without spin, then relaxed each glass's atoms and volume at 0 K. Springs kept the hot anions from pairing. So fast a quench leaves more disorder than a real glass has, and the composition may really crystallise or unmix.", "cell": "Number 3 of 6. One cell's values scatter about the glass's.", "atoms_in_the_cell": {"Nb": 18, "O": 71, "Si": 13}, "structure": {"method": "A learned potential's quench, last relaxed in r²SCAN+rVV10 by our DFT code.", "cubic_cell_side_angstrom": 11.759, "positions_angstrom": {"Nb": [[0.74, 5.24, 10.93], [10.23, 6.46, 8.9], [9.8, 10.19, 4.09], [9.6, 4.71, 0.53], [7.14, 11.58, 8.63], [5.3, 6.35, 0.18], [4.02, 10.58, 2.98], [4.77, 6.76, 3.36], [0.27, 5.07, 6.07], [5.75, 7.53, 6.61], [8.04, 2.03, 1.96], [3.39, 3.13, 11.75], [0.76, 9.74, 1.5], [2.56, 6.09, 8.43], [5.9, 0.15, 0.31], [4.03, 10.89, 8.89], [2.7, 0.16, 11.41], [2.82, 8.83, 6.86]], "O": [[2.47, 3.2, 4.21], [8.53, 3.77, 10.93], [6.07, 5.78, 7.29], [3.57, 6.56, 1.62], [7.94, 0.02, 1.16], [4.91, 2.28, 3.8], [2.62, 0.38, 9.55], [3.02, 9.35, 8.75], [5.69, 10.21, 8.23], [10.6, 5.4, 7.12], [9.46, 6.59, 0.87], [8.5, 10.22, 8.33], [1.34, 1.04, 5.39], [1.74, 8.92, 5.21], [4.06, 11.6, 1.26], [6.45, 4.01, 9.22], [8.59, 9.13, 0.4], [11.21, 9.36, 3.45], [0.5, 6.5, 4.85], [4.87, 7.71, 11.02], [1.12, 6.13, 0.77], [1.6, 7.45, 7.36], [8.34, 9.84, 2.92], [1.78, 3.76, 10.68], [11.25, 4.13, 0.81], [3.98, 4.77, 8.51], [1.99, 1.69, 0.34], [4.38, 4.69, 11.43], [2.41, 6.3, 10.25], [4.59, 4.85, 3.62], [0.46, 1.84, 3.08], [9.91, 1.71, 1.79], [9.9, 7.96, 7.74], [6.95, 5.81, 11.1], [4.45, 8.8, 3.12], [6.04, 6.75, 1.97], [3.5, 3.3, 1.84], [11.45, 11.37, 1.72], [1.3, 10.76, 11.69], [2.15, 10.42, 2.64], [10.24, 0.24, 3.92], [7.41, 8.3, 6.94], [11.12, 8.65, 0.79], [5.99, 0.9, 5.74], [7.49, 1.7, 3.7], [3.57, 1.59, 6.46], [2.12, 8.61, 0.55], [4.53, 8.93, 6.03], [8.54, 5.62, 9.0], [3.09, 6.83, 4.42], [7.84, 1.13, 7.78], [1.38, 7.79, 2.73], [9.36, 9.7, 5.85], [3.98, 7.24, 7.63], [0.08, 3.41, 5.18], [8.38, 3.86, 1.85], [4.51, 10.93, 10.71], [6.24, 10.1, 1.01], [2.73, 10.92, 6.95], [5.51, 3.22, 6.95], [0.4, 6.03, 9.1], [5.96, 7.02, 4.84], [4.43, 1.71, 11.22], [6.38, 1.89, 1.06], [9.98, 7.76, 10.33], [5.22, 0.84, 8.28], [6.91, 0.23, 10.5], [10.56, 5.26, 10.55], [1.71, 4.79, 7.15], [5.75, 11.56, 3.29], [3.5, 11.49, 4.56]], "Si": [[2.74, 0.35, 5.84], [11.03, 0.87, 2.59], [9.77, 8.03, 0.16], [7.6, 4.76, 10.04], [2.14, 7.24, 1.35], [5.12, 1.67, 6.89], [7.83, 10.15, 1.39], [3.87, 3.43, 3.41], [5.48, 4.44, 8.0], [8.82, 9.06, 7.27], [1.11, 2.36, 4.46], [6.0, 1.14, 4.15], [1.64, 7.56, 4.33]]}}, "density": {"method": "The volume that VASP's r²SCAN+rVV10 gave after the learned potential's quench.", "known_error": "It was 4% from the measured density (root mean square) in 45 oxide glasses and dense films.", "caution": "Some of these results are doubtful; see the notes after them.", "g_per_cm3": 3.24, "notes_on_the_results": {"caution": ["In this cell, 7.9% of the volume lies over 2.2 Å from any atom, where another cell of this glass has 1%. Such holes can put the density, the conductivity and the dielectric constants far under a dense film's."]}}, "thermal_conductivity": {"method": "Calculated by the harmonic theory of Allen and Feldman, in r²SCAN+rVV10 without spin, by our plane-wave PAW DFT code. That relaxed the cell's atoms again at its volume, to 0.003 eV/Å, and found its force constants by perturbation theory, at 500 eV and Γ. They were interpolated to 4×4×4 wavevectors, with the long-ranged forces of the Born charges. A mode's diffusivity sums its couplings to the others by the heat flux, and we gave that sum's delta function a Gaussian's standard deviation of 1.2 meV, which is four spacings of the lower half of the modes. The modes have Bose–Einstein statistics, and the structure is frozen at every temperature. Anharmonicity, the long free paths of sound waves, any electrons' heat and a film's interfaces are left out.", "known_error": "It usually reads low, and it failed its check on films. For about 55 bulk oxide glasses at room temperature, it gave a median 0.8 of the measured value, and 0.65 to 1.1 for eight in ten. About a quarter of those were measured as diffusivities, which we multiplied by our own heat capacities. For 19 oxide and nitride films the median was 0.8 too, but that range was 0.5 to 1.6, and it predicted the changes between one laboratory's films no better than assuming none. In–Zn and In–Ga–Zn oxides read 0.45 to 0.75, and no oxide of Hf or Zr could be checked. Other temperatures are nearly unchecked, and the cold values can be much lower still, as Si₃N₄'s was at 100 K.", "at_300_k_w_per_m_k": 0.591, "along_x_y_and_z_at_300_k_w_per_m_k": [0.555, 0.605, 0.614], "by_temperature_w_per_m_k": {"100 K": 0.315, "150 K": 0.421, "200 K": 0.495, "250 K": 0.55, "300 K": 0.591, "400 K": 0.649, "500 K": 0.686, "600 K": 0.709}}, "dielectric_response": {"method": "Perturbation theory in r²SCAN+rVV10 by our DFT code, on a shifted 2×2×2 mesh, with the ions' part from the harmonic modes at Γ. One soft mode can dominate that part in a cell.", "known_error": "These weren't themselves checked against measurements. In 356 oxide cells both constants were a median 2% above those of a method in VASP, whose static constant erred by about 25% against measured oxides. That one was 1.6 to 1.8 times too high for five of nine films with much La or Zr, and only 0.4 to 0.6 of the four highest measured constants, those of Nb₂O₅, SrTa₂O₆, LaLuO₃ and a bismuth borate.", "electronic_dielectric_constant": 3.17, "static_dielectric_constant": 9.31, "mean_born_charges_e": {"Nb": 5.24, "O": -2.03, "Si": 3.84}}, "run_times": ["r²SCAN+rVV10 relaxation, perturbation theory with a field and Allen–Feldman sums in our DFT code (102 atoms): 611 s on 16 vCPUs (AMD EPYC)."]}